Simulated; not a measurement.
{"material": "amorphous SiO₂/largely crystalline HfO₂ with an oxide layer of 75% Ac and 25% Eu", "family": "dipole layers between amorphous silica and largely crystalline hafnia", "design": {"dopant": "Eu", "codopant": "Ac", "share": 75}, "added_cations_1e14_per_cm2": {"Ac": 5.44, "Eu": 1.81}, "method": "Learned potentials made this structure. NEP89 quenched the two films, and PET-MAD relaxed them, and then, with every mass set to 25 u, melted the middle of the stack at 5000 K, held it at 3200 K for 4.5 ps, cooled it to 1400 K in 9 ps and then to 100 K, and relaxed it. r²SCAN in VASP at 420 eV (PAW, Γ point, dipole correction) then relaxed it for up to 12 steps, towards 0.12 eV/Å. Atoms tagged 0 stayed where the potentials put them, and those tagged 2 moved as one body. A threshold shift is the vacuum step of a blank, which is the same stack with a layer of HfO₂, less this stack's. The learned potential is poor for open 4f shells, so it melted Y in place of Eu, and only the DFT relaxation tells the two apart. There Eu is trivalent, with its 4f electrons held in the core, so their levels are left out of the gap. Our DFT code has no PAW file of Eu, Gd or Yb with 4f in the core, so VASP calculated these cells. The undoped ones are our DFT code's.", "check_against_measurements": "This method missed its check: for six elements, differences between mean shifts were 0.32 V off, where 0.25 was allowed and predicting no change gives 0.44. That supports a large change's direction, and not its size. The other quantities are unchecked. No measured shift was compared for Ac. No measured shift was compared for Eu.", "limits": "There is no silicon channel, gate metal or fixed charge, and the layer was put at the interface by hand. The potentials have no explicit long-range electrostatics. PET-MAD's energies favour large dipoles more than r²SCAN's do, so it probably exaggerates differences between layers. The slab's free faces can set its gap. The melt's height is fixed by an assumed volume for each oxide, which the added thickness mostly repeats.", "note": "This is one small glass. Its step scatters from glass to glass by 0.6 to 1.2 V, depending on the layer, so only the mean of many is a prediction. A state's shares are of its weight inside VASP's PAW spheres, and another division would give other shares.", "zero_of_the_shifts": "The blank only adds HfO₂ to HfO₂, which should shift nothing, yet its vacuum step lies 0.26 ± 0.05 V from that of the stack with no layer, for an unknown cause. So the zero of these shifts is unsure by about that much, and those from the blank were mostly more negative than the measured ones.", "threshold_shift_of_all_cells_V": {"mean": -0.591, "standard_error": 0.068, "cells": 127, "mean_from_the_stack_with_no_layer": -0.326}, "r2SCAN": {"vacuum_step_hafnia_less_silica_eV": -1.099, "slab_gap_eV": 4.125, "highest_filled_state_shares": {"O": 0.93, "Si": 0.0, "Hf": 0.05, "Eu": 0.01, "Ac": 0.01}, "lowest_empty_state_shares": {"O": 0.21, "Si": 0.0, "Hf": 0.78, "Eu": 0.0, "Ac": 0.01}, "threshold_shift_V": -0.692, "largest_force_left_eV_per_angstrom": 0.415, "dopants": {"Ac": {"effective_coordination_number": 6.11, "oxygen_bond_angstrom": 2.571, "share_of_its_oxygens_on_Si": 0.46, "share_of_its_oxygens_on_Hf": 0.71}, "Eu": {"effective_coordination_number": 5.03, "oxygen_bond_angstrom": 2.295, "share_of_its_oxygens_on_Si": 0.78, "share_of_its_oxygens_on_Hf": 0.33}}, "Si_O_Si_bridges": 37, "oxygens_on_one_Si": 22, "O_O_bonds": 0}, "structure_from_the_learned_potentials": {"cell_angstrom": [10.5, 10.5, 30.0], "elements": "O O Si O Si O Si O O O O Si O Si O O Si O O O O O O Si O O O O Si O O O Si Si Si O O Si O O Si O Si O O Si Si O O Si O Si Si O Si Si O O O O O O O O O O O Si O O Si Si Hf O O Hf O Hf Hf O O O O O O Hf O Hf O O O O O Hf Hf O Hf Hf O O Hf Hf O O Hf Hf Hf O O Hf O Hf O O O O O O Hf Hf O O O Hf O Hf O O O O O O O O O O O O Hf O O O Hf Hf Eu O Eu O O O Ac O O O Ac O O O Ac Ac Ac O O Ac", "tags": "11100011000100101010111111001111011110100100110001010000101110011011010122222211221222221121222212211121121121211122221212121121112111112112112111111111111111111111", "positions_angstrom": [[9.237, 8.964, 16.364], [3.455, 5.76, 9.946], [8.21, 7.737, 11.936], [10.055, 2.446, 9.17], [4.059, 4.326, 6.22], [10.076, 6.903, 8.011], [3.583, 8.166, 12.785], [9.639, 1.11, 12.809], [9.13, 8.247, 6.133], [6.52, 6.773, 7.974], [8.006, 0.011, 6.065], [4.823, 6.468, 10.515], [5.602, 4.932, 6.154], [1.937, 6.441, 5.912], [1.221, 7.445, 9.95], [5.473, 0.71, 6.802], [5.317, 3.328, 14.151], [7.048, 4.171, 8.206], [6.975, 7.156, 12.824], [9.766, 10.467, 7.918], [8.993, 0.354, 10.36], [5.337, 7.852, 9.842], [2.294, 0.934, 10.634], [3.366, 1.62, 9.691], [7.001, 3.049, 10.647], [9.647, 7.053, 12.399], [3.003, 5.303, 5.374], [2.064, 6.485, 7.537], [8.581, 0.338, 11.909], [1.726, 5.611, 13.79], [1.109, 4.605, 9.196], [1.962, 8.068, 12.945], [3.913, 1.186, 6.646], [7.584, 8.781, 16.608], [7.263, 4.405, 9.806], [4.919, 1.384, 10.284], [8.874, 4.712, 9.947], [9.46, 9.825, 6.428], [6.113, 5.426, 10.431], [7.665, 1.368, 8.259], [1.809, 9.397, 6.169], [8.348, 9.315, 12.443], [6.841, 5.403, 7.151], [6.835, 9.361, 8.178], [3.584, 9.563, 16.613], [10.314, 3.856, 9.972], [6.793, 7.977, 9.033], [0.389, 10.054, 5.644], [3.007, 0.001, 5.936], [5.99, 2.005, 11.308], [3.948, 2.685, 5.927], [2.766, 4.548, 9.093], [1.074, 7.456, 8.372], [0.328, 6.162, 5.607], [9.141, 1.09, 8.934], [9.542, 6.713, 6.485], [1.244, 0.005, 15.634], [3.537, 4.511, 7.7], [5.256, 2.548, 12.684], [6.991, 0.877, 11.986], [7.892, 7.802, 10.271], [3.166, 1.264, 8.092], [1.465, 8.93, 7.732], [3.426, 0.771, 14.544], [4.207, 6.844, 11.994], [2.218, 7.992, 5.407], [0.321, 3.945, 11.5], [2.221, 4.315, 14.628], [8.254, 5.712, 6.371], [3.197, 3.227, 9.913], [6.946, 0.243, 7.308], [2.832, 0.383, 15.994], [9.85, 8.794, 24.189], [2.846, 2.296, 22.62], [8.095, 4.7, 24.616], [8.099, 0.886, 23.101], [9.844, 2.299, 22.617], [4.597, 0.886, 23.104], [5.903, 6.605, 14.532], [0.551, 0.185, 18.485], [2.847, 7.544, 22.604], [1.098, 9.938, 24.621], [5.857, 1.678, 18.418], [8.101, 9.943, 24.622], [9.848, 5.017, 22.801], [6.349, 8.795, 24.193], [6.347, 10.271, 22.812], [1.1, 6.132, 23.084], [4.695, 6.376, 20.925], [10.081, 6.006, 15.609], [4.595, 9.942, 24.626], [3.852, 8.356, 19.12], [9.853, 7.545, 22.601], [2.849, 3.55, 24.202], [6.348, 3.553, 24.197], [8.096, 2.257, 24.573], [1.069, 3.288, 20.769], [9.846, 3.551, 24.199], [9.85, 10.271, 22.805], [5.039, 3.752, 20.057], [3.535, 7.608, 17.167], [10.067, 0.224, 16.749], [4.6, 2.255, 24.577], [7.627, 3.636, 20.275], [8.69, 4.3, 18.584], [1.098, 0.885, 23.099], [9.662, 0.678, 19.938], [9.141, 9.132, 20.139], [1.098, 7.496, 24.56], [2.796, 6.987, 20.308], [1.098, 4.694, 24.617], [0.754, 5.719, 17.226], [1.203, 3.086, 14.302], [9.996, 2.908, 19.713], [6.348, 5.018, 22.796], [8.101, 7.502, 24.555], [6.343, 2.297, 22.617], [2.85, 5.015, 22.803], [6.384, 5.26, 20.382], [8.099, 6.135, 23.082], [1.135, 5.719, 20.954], [4.6, 4.699, 24.618], [7.828, 0.832, 20.901], [2.848, 8.793, 24.192], [2.389, 3.05, 19.46], [6.192, 2.119, 20.383], [1.094, 2.252, 24.574], [2.636, 6.076, 18.473], [8.99, 1.529, 15.708], [8.581, 0.841, 18.189], [6.35, 7.548, 22.603], [2.209, 4.598, 16.242], [9.919, 6.093, 18.787], [2.999, 1.51, 17.152], [8.06, 6.488, 20.974], [10.232, 3.981, 17.217], [4.602, 7.501, 24.555], [1.686, 7.449, 16.392], [7.152, 1.602, 16.871], [2.848, 10.269, 22.808], [0.992, 1.149, 20.961], [4.807, 0.709, 20.91], [4.599, 6.134, 23.082], [9.999, 7.361, 20.431], [1.08, 6.177, 11.606], [6.305, 4.611, 14.21], [0.478, 7.612, 14.571], [1.292, 8.301, 20.234], [7.675, 3.52, 17.027], [3.792, 3.845, 14.39], [1.567, 1.171, 12.777], [7.078, 8.586, 18.102], [6.887, 10.174, 16.039], [4.755, 6.332, 16.302], [5.553, 10.331, 13.926], [5.853, 2.218, 15.235], [4.021, 9.61, 12.285], [7.028, 5.577, 18.624], [9.363, 3.741, 14.941], [3.988, 3.725, 17.777], [2.804, 0.264, 19.409], [7.191, 7.6, 15.572], [4.435, 7.995, 14.216], [6.64, 8.91, 20.33]]}, "structure_after_r2SCAN": {"cell_angstrom": [10.5, 10.5, 30.0], "elements": "O O Si O Si O Si O O O O Si O Si O O Si O O O O O O Si O O O O Si O O O Si Si Si O O Si O O Si O Si O O Si Si O O Si O Si Si O Si Si O O O O O O O O O O O Si O O Si Si Hf O O Hf O Hf Hf O O O O O O Hf O Hf O O O O O Hf Hf O Hf Hf O O Hf Hf O O Hf Hf Hf O O Hf O Hf O O O O O O Hf Hf O O O Hf O Hf O O O O O O O O O O O O Hf O O O Hf Hf Eu O Eu O O O Ac O O O Ac O O O Ac Ac Ac O O Ac", "tags": "11100011000100101010111111001111011110100100110001010000101110011011010122222211221222221121222212211121121121211122221212121121112111112112112111111111111111111111", "positions_angstrom": [[9.244, 8.682, 16.08], [3.529, 5.768, 9.946], [8.223, 7.728, 11.85], [10.055, 2.446, 9.17], [4.059, 4.326, 6.22], [10.076, 6.903, 8.011], [3.531, 7.872, 12.849], [9.632, 1.167, 12.707], [9.13, 8.247, 6.133], [6.52, 6.773, 7.974], [8.006, 0.011, 6.065], [4.903, 6.401, 10.574], [5.602, 4.932, 6.154], [1.937, 6.441, 5.912], [1.253, 7.434, 9.943], [5.473, 0.71, 6.802], [5.506, 3.027, 13.866], [7.048, 4.171, 8.206], [6.889, 7.297, 12.66], [9.766, 10.467, 7.918], [9.098, 0.268, 10.303], [5.388, 7.803, 9.911], [2.451, 0.904, 10.596], [3.48, 1.611, 9.648], [7.163, 2.991, 10.574], [9.592, 6.964, 12.3], [3.003, 5.303, 5.374], [2.064, 6.485, 7.537], [8.642, 0.306, 11.832], [2.305, 5.01, 13.228], [1.194, 4.542, 9.382], [1.914, 7.766, 12.989], [3.913, 1.186, 6.646], [7.589, 8.437, 16.298], [7.326, 4.394, 9.785], [5.077, 1.291, 10.004], [8.915, 4.766, 9.83], [9.46, 9.825, 6.428], [6.188, 5.368, 10.458], [7.665, 1.368, 8.259], [1.809, 9.397, 6.169], [8.501, 9.286, 12.405], [6.841, 5.403, 7.151], [6.835, 9.361, 8.178], [3.452, 9.287, 16.56], [10.28, 3.826, 10.004], [6.793, 7.977, 9.033], [0.389, 10.054, 5.644], [3.007, 0.001, 5.936], [6.086, 1.914, 11.084], [3.948, 2.685, 5.927], [2.852, 4.526, 9.143], [1.074, 7.456, 8.372], [0.328, 6.162, 5.607], [9.141, 1.09, 8.934], [9.542, 6.713, 6.485], [1.256, -0.349, 15.279], [3.537, 4.511, 7.7], [5.23, 2.438, 12.358], [7.036, 0.758, 11.772], [7.949, 7.834, 10.2], [3.166, 1.264, 8.092], [1.465, 8.93, 7.732], [3.572, 0.356, 14.351], [4.35, 6.615, 12.112], [2.218, 7.992, 5.407], [0.032, 3.891, 11.578], [2.471, 3.819, 14.267], [8.254, 5.712, 6.371], [3.385, 3.215, 9.899], [6.946, 0.243, 7.308], [2.836, 0.058, 15.747], [9.93, 8.396, 23.757], [2.927, 1.899, 22.188], [8.176, 4.303, 24.183], [8.179, 0.489, 22.668], [9.925, 1.901, 22.185], [4.678, 0.489, 22.671], [5.854, 6.317, 14.308], [0.61, -0.186, 18.16], [2.927, 7.147, 22.171], [1.178, 9.541, 24.189], [5.898, 1.31, 18.01], [8.182, 9.545, 24.189], [9.929, 4.62, 22.369], [6.429, 8.398, 23.761], [6.427, 9.874, 22.379], [1.18, 5.735, 22.651], [4.75, 5.955, 20.531], [10.26, 5.621, 15.051], [4.675, 9.545, 24.194], [3.915, 7.919, 18.76], [9.934, 7.147, 22.169], [2.929, 3.152, 23.769], [6.428, 3.156, 23.764], [8.176, 1.859, 24.14], [1.13, 2.942, 20.353], [9.927, 3.154, 23.767], [9.93, 9.874, 22.373], [5.131, 3.36, 19.704], [3.522, 7.27, 16.788], [10.118, -0.06, 16.472], [4.68, 1.857, 24.145], [7.705, 3.252, 19.843], [8.758, 3.959, 18.148], [1.178, 0.488, 22.667], [9.742, 0.312, 19.586], [9.199, 8.762, 19.735], [1.178, 7.099, 24.127], [2.86, 6.562, 19.88], [1.179, 4.297, 24.185], [0.81, 5.345, 16.765], [1.477, 2.576, 13.935], [10.072, 2.555, 19.282], [6.428, 4.621, 22.363], [8.181, 7.105, 24.122], [6.424, 1.9, 22.184], [2.93, 4.618, 22.371], [6.467, 4.866, 19.975], [8.179, 5.738, 22.649], [1.208, 5.258, 20.54], [4.68, 4.302, 24.185], [7.909, 0.462, 20.517], [2.928, 8.396, 23.759], [2.473, 2.729, 19.095], [6.278, 1.754, 19.942], [1.174, 1.854, 24.142], [2.668, 5.71, 18.036], [9.068, 1.183, 15.396], [8.644, 0.513, 17.852], [6.43, 7.15, 22.17], [2.227, 4.265, 15.828], [9.978, 5.764, 18.336], [2.925, 1.259, 16.819], [8.172, 6.047, 20.574], [10.242, 3.654, 16.768], [4.682, 7.104, 24.122], [1.654, 7.169, 16.089], [7.257, 1.278, 16.5], [2.928, 9.872, 22.375], [1.06, 0.786, 20.571], [4.92, 0.302, 20.51], [4.679, 5.736, 22.65], [10.032, 7.003, 19.984], [1.105, 5.988, 11.578], [6.363, 4.405, 13.839], [0.147, 7.597, 14.462], [1.351, 7.853, 19.851], [7.674, 3.168, 16.682], [4.046, 3.315, 14.493], [1.687, 0.438, 12.65], [7.084, 8.213, 17.772], [6.9, 9.813, 15.715], [4.795, 5.937, 15.997], [5.706, 9.989, 13.58], [6.228, 1.836, 14.711], [3.892, 9.261, 12.159], [7.085, 5.212, 18.23], [9.586, 3.287, 14.299], [4.069, 3.43, 17.359], [2.907, -0.113, 19.013], [7.262, 7.219, 15.283], [4.364, 7.798, 14.285], [6.611, 8.584, 19.975]]}, "run_times": ["melt and quench of 2 cells with the learned potential PET-MAD, 64 runs (164 atoms): 3,180 to 7,196 s each on 4 vCPUs (AMD EPYC).", "r²SCAN relaxation in VASP, 128 runs (164 atoms): 1,221 to 12,076 s each on 16 vCPUs (AMD EPYC, Intel Xeon).", "HSE06 single point in VASP, 4 runs (164 atoms): 1,514 to 2,201 s each on 16 vCPUs (AMD EPYC)."]}